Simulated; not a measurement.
{"formula": "KRu4O8", "space_group": "I4/m", "property": "plasma frequency and Fermi velocity", "method": {"name": "r²SCAN", "program": "The DFT code and BoltzTraP2 26.3.1", "known_error": "In our tests on 28 metals, its plasma frequencies missed the measured ones by 13% in the median and were mostly too high, most of all in the magnets Fe and FeSn, at 1.7 and 2.6 times the measured."}, "notes": ["BoltzTraP2 interpolated the bands from 1037 irreducible k-points. The sums over the Fermi surface are at 300 K, without spin–orbit coupling. The plasma frequency is Drude's, unscreened. All electrons are taken to have one mean free path λ, which isn't calculated. Correlations that make electrons heavier are left out.", "These are the figures of the magnetic order that is given, and can change much with that order.", "The remaining notes are on the crystal's structure and ground state.", "Without a U, r²SCAN can turn an insulating oxide or halide with moments into a metal.", "r²SCAN can give a metal moments that are too large, or that the real one lacks, and can choose the wrong order."], "caution": "Some of these results are doubtful; see the notes after them.", "values": {"plasma_frequency_eV": 1.28, "rms_fermi_velocity_1e5_m_per_s": 1.45, "resistivity_times_mean_free_path_1e-16_ohm_m2": 50.8, "lowest_plasma_frequency_eV": 0.38, "highest_plasma_frequency_eV": 2.16, "resistivity_times_mean_free_path_along_best_axis_1e-16_ohm_m2": 18.1, "resistivity_times_mean_free_path_along_worst_axis_1e-16_ohm_m2": 529}, "structure": {"cell": {"a": 9.868, "c": 3.157}, "sites": [["K", "2a", 0, 0, 0], ["Ru", "8h", 0.1479, 0.331, 0], ["O", "8h", 0.0457, 0.6593, 0], ["O", "8h", 0.3017, 0.6497, 0]], "relaxed_in": "r²SCAN", "starting_structure": "a measured one from the Crystallography Open Database"}, "ground_state": {"method": "r²SCAN", "program": "dft", "energy_above_hull_meV_per_atom": 0, "magnetic_order": "antiferromagnetic"}, "notes_on_the_results": {"notes": ["The plasma frequency is 0.38 eV in the ab plane and 2.16 along c, with a root mean square of 1.28. On their own k-mesh, these sums have 0.36 states per eV and atom at the Fermi level.", "The resistivity times λ is 529 × 10⁻¹⁶ Ω m² in the ab plane and 18.1 along c, with a harmonic mean of 50.8.", "Its free electrons move almost only along one direction. Such a metal often opens a gap by a Peierls distortion, which needs a larger cell or less symmetry than the relaxation allows.", "The remaining notes are on the crystal's structure and ground state.", "A non-collinear magnetic order, of which none was calculated, is likely to be lower.", "The ground state leaves out spin–orbit coupling, which is strong on Ru, and can change or remove the moments, and with them the order and any gap."]}, "run_times": {"this_property": ["r²SCAN single point with band energies, 6 runs (13 atoms, 648 k-points, spin-polarised): from 29 s (bands at 414 k-points) to 54 s (bands at 518 k-points) on 16 vCPUs (AMD EPYC), summing to 3.6 min.", "BoltzTraP2, band interpolation and Boltzmann transport, 3 runs (13 atoms, 8 bands): from 4 s (169 irreducible k-points) to 5 s (1,037 irreducible k-points) on 4 vCPUs (AMD EPYC), summing to 13 s.", "Together these used 58 vCPU-minutes."]}}